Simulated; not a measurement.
{"formula": "MnRhAu2", "space_group": "P4/mmm", "property": "optical response and colour of a metal", "method": {"name": "r²SCAN", "program": "dft", "known_error": "In our tests on 21 metals, its reflectance near 633 nm missed the measured one by 4 percentage points in the median, but by 19 to 28 in copper, TiN and AuAl₂, and in an earlier test by 38 in VN."}, "notes": ["The spectrum is that of independent particles, without local fields or spin–orbit coupling. The free electrons' damping isn't calculated, but taken as 0.1 eV. The transitions between bands are smeared by 0.1 eV, and their lifetimes, which would smooth peaks and dips, are left out.", "A reflectance is a flat surface's at normal incidence, and the colour is that of its mirror reflection in daylight. They and ε are means over polarisations. The film is free-standing and has that mean ε, and the sunlight is AM1.5G. The sphere is far smaller than the wavelength, and a value for a range is a mean over photon energy. The dip is the lowest clear local minimum from 390 to 750 nm, and its place is only rough.", "r²SCAN puts the filled d bands of Au too high, so any transitions from them begin too low, in a true metal by some tenths of an eV. These are the figures of the magnetic order that is given, and can change much with that order. The plasma energy and colour can be far off if the moments are false.", "The lowest plasmon is taken as the first energy at which ε₁ rises through zero with an ε₂ under 2, or under 5 if that zero is sharp. The strongest peak of energy loss can lie far higher. Over 8 eV ε₁ often grazes zero, so the plasmon can be many eV wide, and another zero could have counted. Its energy hasn't been tested against measurement.", "The remaining notes are on the crystal's structure and ground state.", "r²SCAN can give a metal moments that are too large, or that the real one lacks, and can choose the wrong order."], "structure": {"cell": {"a": 3.961, "c": 4.024}, "sites": [["Mn", "1a", 0, 0, 0], ["Rh", "1c", 0.5, 0.5, 0], ["Au", "2e", 0, 0.5, 0.5]], "relaxed_in": "r²SCAN", "starting_structure": "a calculated one from the Alexandria database"}, "values": {"unscreened_plasma_energy_of_free_electrons_eV": 4.79, "least_unscreened_plasma_energy_over_polarisations_eV": 4.47, "polarisation_of_plasmon_and_onset": "none, as they are those of the mean ε", "lowest_plasmon_eV": 21.71, "interband_onset_eV": null, "reflectance_percent": {"450 nm": 58, "550 nm": 62, "633 nm": 59, "650 nm": 59}, "permittivity_at_633_nm": {"ε1": -1.9, "ε2": 29}, "dip_in_reflectance": {"wavelength_nm": 410, "reflectance_percent": 56}, "interband_ε2": {"0.5 eV": 55, "0.75 eV": 39, "1 eV": 38, "1.25 eV": 25, "1.5 eV": 23, "2 eV": 28, "3 eV": 15, "5 eV": 5.8}, "plasmonic_quality_−ε1/ε2_at_633_nm": 0.06, "colour_CIELAB": {"L*": 82, "a*": -3, "b*": 2, "C*": 4}, "sunlight_absorbed_by_an_opaque_piece_percent": 38, "daylight_through_a_10_nm_film_percent": 17, "width_of_hyperbolic_range_eV": 0.0, "absorption_of_a_small_sphere_in_water_um2_per_um3": {"400 to 700 nm": 13, "700 to 1350 nm": 5.0}, "mean_interband_ε2_from_800_to_2500_nm": 34}, "ground_state": {"method": "r²SCAN", "program": "dft", "energy_above_hull_meV_per_atom": 13, "magnetic_order": "antiferromagnetic"}, "notes_on_the_results": {"notes": ["The free electrons' plasma energy is 4.79 eV (4.9 across c and 4.5 along c). The mean ε₁ first rises through zero at 1.45 eV, but with an ε₂ of 23 that is too damped to count as a plasmon. The lowest zero that is sharp, or has little loss, is the plasmon at 21.71 eV.", "Up to 8 eV, the mean ε₂ of the transitions between bands has a local peak of 30 at 1.9 eV. It is already over 1 at 0.3 eV, the lowest energy that is looked at, so no onset is given. A clear window, in which it stays under 1 just above the plasmon, is looked for only where the plasmon lies under 5 eV.", "At 633 nm, by axis, ε is 0.92 + 21i across c and −7.4 + 46i along c. Depending on the polarisation, it reflects 54% across c and 69% along c, a contrast of 15 points.", "The absorption of a small sphere of it in water has no strong, clear peak between 0.5 and 5 eV, but rises to 83 μm² per μm³ by 5 eV. The sphere's plasmon needs ε₁ near −3.5 and a small ε₂.", "From 6.53 eV to 7.98 eV, ε₁ is negative for one polarisation and positive for another, and that is the widest of several such stretches. But to count as hyperbolic it has to be larger in size than ε₂ in both, and no such range is 0.05 eV wide. Within that stretch it comes nearest at 6.86 eV, where ε is −0.29 + 3.7i across c and 0.29 + 4.1i along c."]}, "run_times": {"this_property": ["r²SCAN single point with independent-particle optics (8 atoms, 648 k-points, 324-point k-mesh for the optics, 130 bands, k·p interpolation between the k-points, spin-polarised): 2.0 min on 4 vCPUs (AMD EPYC)."]}}